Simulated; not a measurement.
{"formula": "RbCeGaS4", "space_group": "P2_1/m", "property": "Bader charges", "method": {"name": "r²SCAN+rVV10, with Bader's analysis of the density", "program": "our DFT code", "known_error": "In our tests on over 100 crystals, our DFT code's and VASP's mean charges of an element differed by 0.01 e in the median, and by about 0.3 e at most, in perchlorates, where our DFT code's match a calculation with all the electrons."}, "notes": ["A Bader charge is not an oxidation state: in a salt it's usually smaller, and in an alloy it also counts how the atoms share the space.", "Our own script averages the atoms' charges, and gives any maximum of the density on a bond between two like atoms of a non-metal or metalloid to those atoms.", "The remaining notes are on the crystal's structure and ground state.", "r²SCAN leaves the 4f electron of trivalent Ce at the Fermi level, which can make an insulator a metal. A partly filled 4f shell has several states in r²SCAN, and a calculation can end in one that is up to 0.1 eV per atom above the lowest."], "caution": "The crystal's structure or ground state is in some doubt; see the notes after the results.", "structure": {"cell": {"a": 6.463, "b": 6.553, "c": 8.98, "beta": 109}, "sites": [["Rb", "2e", 0.2479, 0.25, 0.4439], ["Ce", "2e", 0.2647, 0.25, 0.9448], ["Ga", "2e", 0.7217, 0.25, 0.8287], ["S", "2e", 0.921, 0.25, 0.668], ["S", "2e", 0.9455, 0.25, 0.081], ["S", "4f", 0.4812, 0.5114, 0.7964]], "relaxed_in": "r²SCAN+rVV10", "starting_structure": "a calculated one from the Alexandria database"}, "values": {"mean_charges_e": {"Rb": 0.84, "Ce": 1.98, "Ga": 1.25, "S": -1.02}, "mean_basin_volumes_Å3": {"Rb": 28.0, "Ce": 18.7, "Ga": 11.6, "S": 30.4}}, "ground_state": {"method": "r²SCAN+rVV10", "program": "our DFT code", "energy_above_hull_meV_per_atom": 71, "magnetic_order": "none"}, "notes_on_the_results": {"notes": ["The remaining notes are on the crystal's structure and ground state.", "At its size, the gap in r²SCAN+rVV10 is typically 20 to 40% too narrow, by our tests, and can be under half the real one.", "Its Ce comes out tetravalent, with no moment, which is doubtful in a compound without N, O, F or Cl: in our tests Ce was trivalent in all 30 such compounds that had a gap and a measured structure, though most of their formulas ask for that. So the real crystal, if it exists, may have moments on Ce, and then a narrower gap or none, whatever the method's usual error."]}, "run_times": {"this_property": ["Our DFT code, r²SCAN+rVV10 single point with Bader charges (14 atoms, 120 k-points): 50 s on 16 vCPUs (Intel Xeon)."]}}